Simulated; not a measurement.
{"formula": "SrY5", "space_group": "Amm2", "property": "a calculation that gave no result", "of": {"calculation": "magnetocrystalline anisotropy", "settings": {"functional": "r2SCAN", "self-consistent": false}}, "method": {"name": "magnetocrystalline anisotropy, for the crystal as relaxed in r²SCAN", "program": "dft"}, "notes": ["The remaining notes are on the crystal's structure and ground state.", "r²SCAN can give a metal moments that are too large, or that the real one lacks, and can choose the wrong order."], "structure": {"cell": {"a": 6.037, "b": 3.686, "c": 19.438}, "sites": [["Sr", "2a", 0, 0, 0], ["Y", "2a", 0, 0, 0.3275], ["Y", "2a", 0, 0, 0.6715], ["Y", "2b", 0.5, 0, 0.1128], ["Y", "2b", 0.5, 0, 0.4377], ["Y", "2b", 0.5, 0, 0.7759]], "relaxed_in": "r²SCAN", "starting_structure": "a calculated one from the Alexandria database"}, "ground_state": {"method": "r²SCAN", "program": "dft", "energy_above_hull_meV_per_atom": 101, "magnetic_order": "ferromagnetic"}, "notes_on_the_results": {"notes": ["The anisotropy is not settled, since the spins' response to spin–orbit coupling could not be solved."]}, "run_times": {"this_calculation": ["r²SCAN single point with force-theorem magnetic anisotropy, stopped by an error (6 atoms, 200 k-points, spin-polarised): 99 s on 16 vCPUs (Intel Xeon)."]}}